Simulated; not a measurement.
{"formula": "Ca4RhP", "space_group": "P4/mmm", "property": "magnetic moments under pressure", "method": {"name": "r²SCAN, from cells of slightly less and more volume with the shape and atoms relaxed, at 0 K", "program": "dft", "known_error": "In our tests of r²SCAN on three strongly magnetic metals, the net moment's fall with pressure was within 12% of the measured one in two of them, but three times too small in YFe₂, and in 29 crystals whose d ln m/d ln V was 1 or more, another meta-GGA found no magnetic order in half, and typically differed by a factor of two in the rest."}, "caution": "The crystal's structure or ground state is in some doubt; see the notes after the results.", "values": {"log_moment_slope_with_log_volume": 0.03, "hydrostatic_bulk_modulus_GPa": 42.5}, "structure": {"cell": {"a": 4.848, "c": 6.959}, "sites": [["Ca", "4i", 0, 0.5, 0.2442], ["Rh", "1a", 0, 0, 0], ["P", "1d", 0.5, 0.5, 0.5]], "relaxed_in": "r²SCAN", "starting_structure": "a calculated one from the Open Quantum Materials Database"}, "ground_state": {"method": "r²SCAN", "program": "dft", "energy_above_hull_meV_per_atom": 81, "magnetic_order": "ferromagnetic", "kind_of_order_is_decided_in_this_method": false}, "notes_on_the_results": {"notes": ["With 2% less and more volume (steps of 0.02 in ln V), and the shape and atoms relaxed, in the same magnetic order, the pressure changes by +0.88 and −0.82 GPa, which is a bulk modulus of 42.5 GPa. Each 1% of volume changes a by 0.33% and c by 0.34%.", "The integral of the spin density's size, which is 0.09 μB per atom, changes by +0.01% when squeezed and by +0.12% when stretched, so d ln m/d ln V is 0.03. The net moment changes by +0.009 and −0.007 μB per formula unit.", "The remaining notes are on the crystal's structure and ground state.", "The magnetic order is undecided, since no order with opposed spins was tried. DFT often gives a metal weak moments that the real one lacks, so this one's may not be real."]}, "run_times": {"this_property": ["r²SCAN relaxation in a fixed cell, 5 runs (6 atoms, 500 k-points, spin-polarised): from 12 s (1 step) to 41 s (3 steps) on 16 vCPUs, summing to 1.9 min."]}}